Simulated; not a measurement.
{"formula": "Ta2AlC", "space_group": "P6_3/mmc", "property": "the elastic constants, and the bulk, shear and Young's moduli", "method": {"name": "small strains, starting from the crystal as relaxed in vdW-DF3-opt2", "program": "VASP 6.6.1", "run_in": "vdW-DF3-opt2", "as_run": ["VASP strained the relaxed crystal, in vdW-DF3-opt2."], "in_general": "The cell is strained slightly along each independent direction, its atoms are relaxed, and the elastic constants are read from the stresses, in the ground state's own method and magnetic order. The moduli are Hill's means for a dense polycrystal at 0 K. They say how a perfect crystal gives at first, and nothing of when it yields or breaks. Our DFT code, VASP or ABINIT gives the forces and stresses, and our own scripts fit the constants to them. Outside our DFT code they also relax the atoms, and they correct VASP's stress for its cutoff."}, "notes": ["VASP strained the relaxed crystal, in vdW-DF3-opt2."], "structure": {"cell": {"a": 3.081, "c": 13.882}, "sites": [["Ta", "4f", "1/3", "2/3", 0.5903], ["Al", "2c", "1/3", "2/3", 0.25], ["C", "2a", 0, 0, 0]], "relaxed_in": "vdW-DF3-opt2", "starting_structure": "a calculated one from the Materials Project"}, "values": {"bulk_modulus_in_GPa": 200, "shear_modulus_in_GPa": 126, "Young's_modulus_in_GPa": 312}, "notes_on_the_results": {"notes": ["Elastic constants in GPa (atoms relaxed under strains of about 2%, x along a and y in the plane of a and b): C₁₁ = 347, C₁₂ = 120, C₁₃ = 134, C₃₃ = 334, C₄₄ = 156.", "A polycrystal, by Hill's mean: bulk modulus 200 GPa, shear modulus 126 GPa, Young's modulus 312 GPa, Poisson's ratio 0.24."]}, "run_times": {"this_calculation": ["The learned potential PET-OMat, finite-difference Hessian to precondition DFT's relaxation, 4 runs (8 atoms): 10 s each on 4 vCPUs (AMD EPYC), summing to 40 s.", "VASP, vdW-DF3-opt2 relaxation in a fixed cell for the elastic constants, 4 runs (8 atoms, 2,420 k-points, 3 steps): 5.5 to 13 min each on 16 vCPUs (AMD EPYC), summing to 38 min.", "Together these used 10 vCPU-hours."]}}